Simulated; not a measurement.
{"formula": "CaAl9ZrO15(BO3)", "space_group": "P6_3/m", "property": "spontaneous polarisation and its reversal", "method": {"name": "the symmetry of the structure as r²SCAN relaxed it, within 0.03 Å", "program": "dft", "known_error": "A shallow polar well can be lost in this method, as that of SbSI, a real ferroelectric, was in our tests."}, "notes": ["The remaining notes are on the crystal's structure and ground state.", "The gap in r²SCAN is typically 20 to 30% too narrow, by our tests."], "values": {"spontaneous_polarisation_μC_per_cm2": 0}, "structure": {"cell": {"a": 8.723, "c": 8.463}, "sites": [["Ca", "2b", 0, 0, 0], ["Al", "6h", 0.005, 0.3371, 0.25], ["Al", "12i", 0.0182, 0.3614, 0.5782], ["Zr", "2c", "1/3", "2/3", 0.25], ["B", "2d", "2/3", "1/3", 0.25], ["O", "6h", 0.1098, 0.781, 0.25], ["O", "6h", 0.5525, 0.3987, 0.25], ["O", "12i", 0.1071, 0.8071, 0.5821], ["O", "12i", 0.118, 0.5229, 0.0927]], "relaxed_in": "r²SCAN", "starting_structure": "a calculated one from the Materials Project"}, "ground_state": {"method": "r²SCAN", "program": "dft", "energy_above_hull_meV_per_atom": 0, "magnetic_order": "none"}, "notes_on_the_results": {"notes": ["The polar starting structure relaxes into one that isn't polar, and so has nothing to reverse.", "The remaining notes are on the crystal's structure and ground state.", "The crystal's relaxation began in space group P6_3 with 60 atoms in the primitive cell, and ended within 0.03 Å of the higher symmetry of space group P6_3/m."]}}